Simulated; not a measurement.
{"formula": "Ti4FeNi", "space_group": "F-43m", "property": "orbital make-up of the electronic states", "method": {"name": "r²SCAN, with Löwdin's projections of the states", "program": "our DFT code", "known_error": "In our tests on 61 crystals, our DFT code and VASP agreed within 0.05 eV on a centre and 1 point on a share nine times in ten, but another choice of orbitals often changes a share by 10 to 60% of itself, and typically moves a centre by 0.1 eV, or by 0.3 for an early metal's d and 0.7 for a metal's p."}, "notes": ["Our DFT code projects the states on free atoms' orbitals, made orthogonal by Löwdin's method, and our own script averages over energy, so counts and shares are approximate.", "A shell's centre is the mean energy of the middle 80% of its filled states, over all its element's atoms, and its marks are the means around their 10% and 90% points. Its count includes its share of the bonds, so a formally empty shell has one too.", "Energies are from the Fermi level, and states are counted down to −12 eV, or −17 for Ti 3d. A shell may have gaps between its marks, so its centre is a mean and needn't be a level. Weight in a distant band can pull a mark far out, and the centre too.", "Densities of states are of both spins, and are converged to about 5%, except beside narrow peaks and in dips. Those at the Fermi level are averaged over about 0.1 eV, so beside a steep edge they take in its tail.", "The rest of the states lies in shells that aren't named, such as most elements' outer s, or in no orbital, as between the atoms. Most metals' empty p shells aren't projected on, so their neighbours' counts and shares take in part of that weight.", "The remaining notes are on the crystal's structure and ground state.", "r²SCAN puts the magnetic metals Cr, Fe and Co too low in energy beside many of their compounds, so one that has been made can seem unstable, most of all where that element is among its competing phases.", "r²SCAN can give a metal moments that are too large, or that the real one lacks, and can choose the wrong order."], "values": {"filled_shells": {"Ti 3d": {"electrons_per_atom": 2.9, "centre_eV": -1.62, "lower_mark_eV": -3.5, "upper_mark_eV": -0.4}, "Fe 3d": {"electrons_per_atom": 6.8, "centre_eV": -2.39, "lower_mark_eV": -3.7, "upper_mark_eV": -0.8}, "Ni 3d": {"electrons_per_atom": 8.8, "centre_eV": -2.75, "lower_mark_eV": -3.5, "upper_mark_eV": -1.6}}, "states_at_the_fermi_level_per_eV_per_atom": 0.55, "mean_states_per_eV_per_atom_in_ranges_from_the_fermi_level": {"−1.5 to 0 eV": 1.15, "−0.3 to 0 eV": 0.8, "0 to 0.3 eV": 0.63, "0 to 1.5 eV": 1.33}, "shares_at_the_fermi_level_percent": {"Ti 3d": 68, "Fe 3d": 11, "Ni 3d": 6, "the rest": 15}, "states_at_the_fermi_level_per_eV_per_atom_of_its_element": {"Ti 3d": 0.56, "Fe 3d": 0.37, "Ni 3d": 0.19}}, "structure": {"cell": {"a": 11.3}, "sites": [["Ti", "16e", 0.1337, 0.1337, 0.1337], ["Ti", "24f", 0.305, 0, 0], ["Ti", "24g", 0.5643, 0.25, 0.25], ["Fe", "16e", 0.9174, 0.9174, 0.9174], ["Ni", "16e", 0.3484, 0.3484, 0.3484]], "relaxed_in": "r²SCAN", "starting_structure": "a calculated one from the Materials Project"}, "ground_state": {"method": "r²SCAN", "program": "our DFT code", "energy_above_hull_meV_per_atom": 8, "magnetic_order": "ferrimagnetic"}, "notes_on_the_results": {"notes": ["Within 1.5 eV of the Fermi level the density of states, per eV and atom and averaged over about 0.1 eV, is highest (1.84) at +0.75 eV. Within 1.5 eV of the Fermi level it is lowest (0.48) at +0.10 eV."]}, "run_times": {"this_property": ["Our DFT code, r²SCAN single point with density of states (24 atoms, 6×6×6 k-mesh, 10×10×10 k-mesh for the density of states, spin-polarised): 4.8 min on 16 vCPUs (Intel Xeon)."]}}